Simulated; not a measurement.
{"material": "amorphous Si₆₁Y₃₉ oxide", "family": "silicate glasses and oxynitrides", "design": {"base": "Si", "second": "Y", "second_percent": 39, "third": null, "third_percent": 0, "fourth": null, "fourth_percent": 0, "nitrogen": 0}, "nominal_atomic_percent": {"O": 64.35, "Si": 21.75, "Y": 13.9}, "method": "One cell of this glass, which learned potentials quenched from the melt and DFT then relaxed. One cell's values scatter about the glass's. Springs kept the hot anions from pairing. So fast a quench leaves more disorder than a real glass has, and the composition may really crystallise or unmix. VASP then calculated the cells in r²SCAN+rVV10 at one k-point, without spin. A cell counts as relaxed if no force is over 0.15 eV/Å. A learned potential proposes how the ions follow a strain or a field, and directions in which it slides are pinned. That can leave one cell's modulus a fifth too high. The moduli are Voigt's averages, an upper bound. Neighbours are counted within 1.32 times the cation's usual distance to its three nearest anions, and their means are over the cations. The mean bond length averages each kind of bond's median. The formation energy is from the elements' crystals and molecules, whose runs had their own cutoff and k-meshes, with no correction. The electrons' responses are plain r²SCAN's. The spectrum is of independent electrons on a finer mesh, with the empty bands raised by HSE06's shift. Tauc's line is fitted where α is 30,000 to 200,000 per cm, and no gap is given where it ends well below the cells' lowest transitions. The index is at 633 nm, from ε∞ in a finite field, with that spectrum's dispersion.", "check_against_measurements": {"summary": "Against measurements on dense films and bulk glasses of oxides and oxynitrides, this method's mean error, and its root-mean-square error in a change, were: density 1% low and 5% (45 cases); Young's modulus 18% low and 21% (29 cases); index 1% high and 3% (34 cases); dielectric constant κ 3% low and 37% (76 cases); Tauc gap 13% low and 23% (31 cases, and 1 with no value). Over amorphous materials of all sorts, they were 1% high and 2% for 50 bond lengths, and 1% high and 13% for 53 coordination numbers. No formation energy or thermal conductivity was compared.", "properties": {"density": {"bar": "met", "least_change_taken_as_resolved": "12%"}, "Young's modulus": {"bar": "missed, with an error in a change of 21% (23% among films), against a bar of 11% and 64% for predicting no change", "least_change_taken_as_resolved": "26%"}, "refractive index": {"bar": "missed, with an error in a change of 4.1% among films, against a bar of 3.5% and 19% for predicting no change", "least_change_taken_as_resolved": "7%"}, "dielectric constant κ": {"bar": "missed, with an error in a change of 37% (45% among films), against a bar of 15% and 90% for predicting no change", "least_change_taken_as_resolved": "57%"}, "Tauc gap": {"bar": "missed, with an error in a change of 23%, against a bar of 9% and 39% for predicting no change", "least_change_taken_as_resolved": "26%"}, "mean bond length": {"bar": "missed, with an error in a change of 2.7% among films, against a bar of 2% and 22% for predicting no change", "least_change_taken_as_resolved": "4%"}, "mean coordination number": {"bar": "missed, with an error in a change of 13% (15% among films), against a bar of 10% and 69% for predicting no change", "least_change_taken_as_resolved": "17%"}}}, "atoms_in_the_cell": {"O": 65, "Si": 22, "Y": 14}, "density_g_per_cm3": 3.678, "youngs_modulus_gpa": 77.91, "mean_coordination": 5.0, "mean_bond_length_angstrom": 1.975, "formation_energy_ev_per_atom": -3.317, "bulk_modulus_gpa": 56.707, "shear_modulus_gpa": 30.649, "failures": [], "structure_from_the_learned_potential": {"cubic_cell_side_angstrom": 10.978, "positions_angstrom": {"O": [[2.196, 8.813, 3.01], [5.264, 5.327, 1.507], [7.852, 4.99, 1.905], [5.047, 2.152, 7.287], [6.295, 0.428, 10.841], [0.194, 3.055, 5.276], [3.485, 2.674, 9.776], [1.356, 10.361, 0.687], [6.642, 8.925, 5.715], [9.263, 3.946, 10.399], [3.158, 1.294, 4.087], [8.226, 2.299, 3.303], [2.162, 7.598, 7.798], [2.611, 5.121, 0.757], [0.321, 8.304, 6.481], [8.312, 6.812, 7.025], [2.923, 8.165, 5.502], [2.637, 9.243, 9.834], [8.867, 4.744, 4.139], [0.86, 0.943, 9.544], [10.525, 2.05, 7.62], [8.092, 8.47, 0.655], [0.896, 2.944, 0.861], [6.707, 3.727, 10.859], [10.381, 5.935, 0.733], [3.733, 3.964, 5.211], [4.768, 10.683, 6.128], [4.957, 6.009, 6.197], [2.279, 5.648, 6.452], [5.214, 2.413, 2.785], [9.557, 6.299, 9.126], [5.462, 8.358, 0.388], [0.967, 6.647, 4.708], [3.207, 1.039, 1.591], [7.163, 8.229, 9.143], [0.703, 4.822, 2.651], [6.981, 6.289, 10.743], [2.816, 3.491, 2.713], [3.79, 0.471, 8.53], [10.391, 9.087, 1.81], [3.842, 4.169, 7.879], [0.604, 4.813, 9.497], [8.167, 10.028, 2.778], [1.025, 10.834, 7.131], [6.399, 10.827, 8.247], [0.203, 10.346, 4.674], [1.672, 7.66, 0.628], [10.614, 1.071, 2.659], [6.501, 3.64, 4.864], [9.859, 4.59, 7.019], [7.67, 4.563, 8.44], [9.477, 10.107, 6.592], [3.715, 6.778, 3.287], [2.198, 2.205, 7.528], [8.727, 2.522, 5.764], [10.89, 9.056, 9.931], [7.673, 2.018, 9.122], [8.706, 1.516, 0.787], [4.532, 8.935, 8.064], [8.631, 10.602, 9.578], [3.784, 6.83, 9.633], [6.412, 0.279, 4.277], [4.676, 9.229, 3.886], [6.762, 6.417, 3.894], [9.03, 7.274, 2.92]], "Si": [[6.849, 7.925, 10.709], [8.023, 3.357, 4.528], [10.287, 5.311, 10.265], [4.89, 10.562, 7.762], [3.644, 2.051, 2.733], [3.271, 8.125, 8.791], [6.657, 5.089, 0.763], [7.829, 3.502, 9.683], [8.842, 8.742, 2.055], [8.113, 5.94, 3.26], [0.057, 9.885, 6.219], [3.786, 4.981, 6.501], [10.122, 3.088, 6.465], [1.277, 8.971, 10.78], [8.839, 5.547, 7.841], [3.736, 2.375, 8.176], [0.928, 1.257, 7.956], [7.232, 0.481, 9.525], [1.667, 7.303, 6.151], [3.369, 8.237, 3.955], [5.709, 9.937, 4.937], [1.722, 4.087, 1.596]], "Y": [[5.055, 1.894, 5.226], [6.885, 0.929, 1.874], [1.49, 10.923, 2.941], [10.23, 0.121, 0.071], [5.128, 5.083, 3.738], [9.247, 8.735, 8.438], [3.86, 7.069, 0.971], [9.813, 3.071, 1.754], [6.251, 7.463, 7.144], [2.639, 4.83, 9.593], [1.552, 4.487, 4.637], [0.436, 7.127, 2.444], [9.224, 0.363, 4.296], [2.848, 0.659, 10.499]]}}, "structure_relaxed_by_dft": {"cubic_cell_side_angstrom": 10.943, "positions_angstrom": {"O": [[2.182, 8.783, 2.997], [5.225, 5.306, 1.472], [7.813, 4.961, 1.896], [5.066, 2.135, 7.294], [6.248, 0.439, 10.784], [0.174, 2.971, 5.239], [3.494, 2.66, 9.772], [1.369, 10.325, 0.702], [6.643, 8.894, 5.67], [9.228, 3.936, 10.353], [3.161, 1.294, 4.1], [8.205, 2.307, 3.308], [2.137, 7.575, 7.794], [2.574, 5.119, 0.774], [0.3, 8.284, 6.479], [8.322, 6.801, 6.964], [2.905, 8.146, 5.496], [2.655, 9.206, 9.818], [8.833, 4.749, 4.139], [0.883, 0.933, 9.538], [10.491, 2.045, 7.628], [8.082, 8.433, 0.622], [0.891, 2.916, 0.858], [6.676, 3.706, 10.797], [10.337, 5.897, 0.745], [3.705, 3.938, 5.213], [4.754, 10.643, 6.094], [4.93, 6.003, 6.182], [2.259, 5.624, 6.458], [5.202, 2.464, 2.801], [9.534, 6.288, 9.09], [5.447, 8.348, 0.373], [0.949, 6.626, 4.708], [3.235, 1.034, 1.604], [7.144, 8.203, 9.085], [0.663, 4.776, 2.665], [6.956, 6.265, 10.685], [2.797, 3.484, 2.726], [3.78, 0.46, 8.497], [10.365, 9.05, 1.801], [3.861, 4.153, 7.873], [0.604, 4.795, 9.457], [8.132, 10.006, 2.735], [1.029, 10.802, 7.115], [6.396, 10.77, 8.202], [0.205, 10.317, 4.65], [1.66, 7.622, 0.623], [10.56, 1.039, 2.595], [6.472, 3.654, 4.869], [9.874, 4.581, 6.979], [7.659, 4.552, 8.374], [9.439, 10.114, 6.562], [3.679, 6.737, 3.286], [2.201, 2.213, 7.521], [8.67, 2.523, 5.782], [10.864, 9.036, 9.896], [7.65, 2.008, 9.053], [8.647, 1.547, 0.77], [4.527, 8.89, 8.022], [8.612, 10.573, 9.578], [3.799, 6.789, 9.598], [6.402, 0.29, 4.252], [4.663, 9.195, 3.857], [6.695, 6.394, 3.855], [8.983, 7.254, 2.906]], "Si": [[6.829, 7.901, 10.649], [7.993, 3.364, 4.534], [10.252, 5.295, 10.23], [4.882, 10.516, 7.728], [3.641, 2.057, 2.748], [3.274, 8.089, 8.766], [6.626, 5.066, 0.74], [7.804, 3.487, 9.622], [8.81, 8.711, 2.03], [8.065, 5.927, 3.248], [0.056, 9.867, 6.197], [3.772, 4.964, 6.495], [10.087, 3.055, 6.454], [1.28, 8.942, 10.75], [8.839, 5.537, 7.79], [3.745, 2.361, 8.172], [0.936, 1.255, 7.954], [7.212, 0.478, 9.48], [1.647, 7.281, 6.151], [3.352, 8.204, 3.948], [5.7, 9.905, 4.903], [1.7, 4.067, 1.606]], "Y": [[5.054, 1.898, 5.234], [6.837, 0.963, 1.847], [1.492, 10.899, 2.933], [10.204, 0.141, 0.124], [5.079, 5.027, 3.694], [9.236, 8.728, 8.409], [3.847, 7.062, 0.975], [9.771, 3.088, 1.749], [6.258, 7.424, 7.096], [2.634, 4.805, 9.576], [1.516, 4.455, 4.649], [0.441, 7.094, 2.444], [9.177, 0.355, 4.266], [2.877, 0.641, 10.488]]}}, "run_times": ["melt and quench on the learned potential PET-MAD-S 1.6 (with VASP's single points, to correct its pressure), 6 runs (101 atoms): 5,417 to 7,917 s each on 4 vCPUs (AMD EPYC).", "r²SCAN+rVV10 relaxation in VASP, 6 runs (101 atoms): 277 to 761 s each on 16 vCPUs (AMD EPYC, Intel Xeon).", "r²SCAN response to a field in VASP, 4 runs (101 atoms): 785 to 1,886 s each on 16 vCPUs (AMD EPYC, Intel Xeon).", "r²SCAN+rVV10 force constants in VASP, 4 runs (101 atoms): 428 to 834 s each on 16 vCPUs (AMD EPYC, Intel Xeon).", "r²SCAN+rVV10 elastic constants in VASP, 6 runs (101 atoms): 620 to 1,858 s each on 16 vCPUs (AMD EPYC, Intel Xeon).", "HSE06 levels in VASP, 4 runs (101 atoms): 179 to 309 s each on 16 vCPUs (AMD EPYC, Intel Xeon).", "r²SCAN optical spectrum in VASP, 4 runs (101 atoms): 516 to 831 s each on 16 vCPUs (AMD EPYC, Intel Xeon)."]}